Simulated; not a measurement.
{"material": "A monolayer of NbOClI (Cl and I on alternate bridges, with the metals paired across Cl), of NbOI₂'s type", "series": ["Monolayers of NbOI₂'s type, with X, Cl and I (Cl and I on alternate bridges, with the metals paired across Cl): the element X changes", "Monolayers of NbOI₂'s type, with Nb, X and I (X and I on alternate bridges, with the metals paired across X): the element X changes", "Monolayers of NbOI₂'s type, with Nb, Cl and X (Cl and X on alternate bridges, with the metals paired across Cl): the element X changes"], "method": "Plane-wave PAW DFT in VASP, with static nuclei and a dipole correction, for a free-standing layer. It's relaxed in r²SCAN+rVV10 at 700 eV and 8×6 k-points, and everything is relaxed again in each of r²SCAN, PBEsol and LDA. The polar form's lattice is relaxed. HSE06 gives single points on the r²SCAN+rVV10 structures, at 450 eV and 6×4 k-points. Levels are generalised Kohn–Sham ones, on the mesh and the lines of symmetry, or for HSE06 on its mesh and at the main method's edges and valleys. Spin–orbit coupling is left out unless it's named, and starts with spin were tried in r²SCAN+rVV10. The layer's type of structure is assumed, and it may never have been made in that form. The polar form is tested by shaking it and relaxing it again without symmetry, in one cell. A reversal is the same in every cell, on the polar form's lattice. Its path is a climbing-image elastic band without symmetry, by way of the lowest of several forms that lie midway between the polarities. Any other of those that lies under that band's top gets a band too, and the lowest top, to within 1%, is the barrier. It's tested for a lower way beside it, by its curvatures or, if it's a midway form, by a shake. HSE06's barrier is only the highest of its energies at the summits and wells of r²SCAN+rVV10's path, and not its own saddle's. Real layers switch by nuclei and moving walls, so the barrier gives no coercive field or Curie temperature. The FFT grids are set by hand, so that compared runs share them, and VASP warns wherever one is under its accurate size.", "definitions": "The layer has metal–oxygen chains along x, which halogens bridge along y, in a rectangular cell of 8 atoms. Its polar shift is the metals' along x, from midway between their oxygens. The pairing is the difference between the long and short metal–metal distances along y. The polarisation is the dipole per area, from Berry phases on the straight way from no shift, and the effective charge is a metal's share of that dipole over the shift. The barrier is the top of the path over the polar form, with that form's lattice held.", "known_errors": ["Against measurements, r²SCAN+rVV10's mean absolute error, as a share of their mean, is 0.4% for lattice constants (16 values; 8% in changes between like cases, with 15 of 16 the right way; mark met); 21% for polar displacements in the types of NbOI₂ and CuInP₂S₆ (8 values, mostly too low; 33% in changes between like cases, with 5 of 5 the right way; mark missed); 5% for the metals' pairing in NbOI₂'s type (3 values, mostly too high; 16% in changes between like cases, with 3 of 3 the right way; mark met); and it's right on whether one cell is polar, antipolar or centred for 17 of 17 compounds (mark met). The marks are our own, and were set beforehand. Nearly all those measurements are of bulk crystals, and some at room temperature. They don't include the lattices of SnS, SnSe, GeS or GeSe, on which the methods differ far more.", "Polarisations and barriers weren't checked against measurements. In an early sample of these monolayers, r²SCAN+rVV10's barriers differ from the RPA's by 4.6% (4 cases, mostly above, and 8% at worst). A barrier depends steeply on the lattice. Repeats with other shakes and four times the search found no lower form, and moved the relaxed barriers by up to 0.2 meV a cell in SnS, GeSe and In₂Se₃, and 2.5 meV (0.9%) in CuInP₂S₆.", "In an early sample, Quantum ESPRESSO differs from VASP by 0.1% (2 cases, mostly below, and 0.8% at worst) in the polarisation, and 3.0% (2 cases, and 47% at worst) in the barrier. Each such percentage is the sum of the differences' sizes over the sum of the values'. A later case can differ by more than the sample's worst.", "Band edges and gaps weren't checked against measurements. These methods' gaps, HSE06's included, are usually under a free layer's quasiparticle gap."], "verdict": {"r²SCAN+rVV10": "The polar form is a local minimum.", "r²SCAN": "The polar form is a local minimum.", "PBEsol": "The polar form is a local minimum.", "LDA": "It has no polar well of 0.1 meV a cell or more.", "methods_agree_on_whether_it_has_a_stable_polar_form": "no"}, "form_relaxed_from_a_polar_start": {"r²SCAN+rVV10": {"lattice_A": [3.876, 7.177], "thickness_A": 3.92, "polar_shift_A": 0.106, "pairing_A": 1.31}, "r²SCAN": {"lattice_A": [3.894, 7.214], "thickness_A": 3.91, "polar_shift_A": 0.127, "pairing_A": 1.327}, "PBEsol": {"lattice_A": [3.857, 7.146], "thickness_A": 3.88, "polar_shift_A": 0.073, "pairing_A": 1.291}, "LDA": {"lattice_A": [3.821, 7.08], "thickness_A": 3.86, "polar_shift_A": -0.001, "pairing_A": 1.268}, "r²SCAN+rVV10_bonds_A": ["Nb: 1 O at 1.83, 1 O at 2.04, 2 Cl at 2.45, 2 I at 2.88"], "polarisation_pC_per_m": {"r²SCAN+rVV10": 119.0, "r²SCAN": 138.0, "PBEsol": 88.0, "HSE06": 117.0}, "effective_charge_e": {"r²SCAN+rVV10": 9.8, "r²SCAN": 9.5, "PBEsol": 10.3, "HSE06": 9.5}, "gap_eV": {"r²SCAN+rVV10": 1.026, "r²SCAN": 1.063, "PBEsol": 0.708, "PBEsol with spin–orbit coupling": 0.7, "LDA": 0.644, "HSE06": 1.687}, "valence_and_conduction_edges_against_the_vacuum_above_eV": {"r²SCAN+rVV10": [-6.041, -5.015], "r²SCAN": [-6.025, -4.962], "PBEsol": [-5.74, -5.033], "PBEsol with spin–orbit coupling": [-5.716, -5.016], "LDA": [-5.925, -5.281], "HSE06": [-6.456, -4.768]}, "their_places": {"r²SCAN+rVV10": ["X", "Y"], "PBEsol with spin–orbit coupling": ["X", "Y"], "HSE06": ["Γ", "Y"]}}, "other_forms'_energies_on_that_lattice_meV_per_cell": {"with no polar shift": {"r²SCAN+rVV10": 21.56, "r²SCAN": 41.7, "PBEsol": 5.21, "LDA": 0.0, "HSE06": 57.35}, "with the cell's two metals shifted opposite ways": {"r²SCAN+rVV10": 4.9, "r²SCAN": 6.85, "PBEsol": 2.11, "LDA": "relaxes to no shift"}, "antipolar, with alternate rows of cells reversed": {"r²SCAN+rVV10": -0.1, "r²SCAN": 0.0, "PBEsol": -0.1}}, "other_forms'_energies_on_their_own_lattices_meV_per_cell": {"with no polar shift": {"r²SCAN+rVV10": 9.51, "r²SCAN": 17.89, "PBEsol": 2.29, "LDA": 0.0}, "with the cell's two metals shifted opposite ways": {"r²SCAN+rVV10": 2.86, "r²SCAN": 4.14, "PBEsol": 1.21, "LDA": "relaxes to no shift"}, "with the metals paired across the other halogen, from a polar start": {"r²SCAN+rVV10": 52.89, "r²SCAN": 59.53, "PBEsol": 107.07, "LDA": 114.45}}, "reversal_with_the_lattice_held": {"barrier_meV_per_cell": {"r²SCAN+rVV10": 11.79, "r²SCAN": 22.0, "PBEsol": 3.13, "HSE06": 30.87}, "methods_agree_that_the_top_is_above_the_polar_form": "yes", "route": {"r²SCAN+rVV10": "By the form with the cell's two metals shifted opposite ways, with a top on each side of that.", "r²SCAN": "By the form with the cell's two metals shifted opposite ways, with a top on each side of that.", "PBEsol": "By the form with the cell's two metals shifted opposite ways, with a top on each side of that."}, "r²SCAN+rVV10_path": {"note": "The second half is the first one's image.", "distance_over_all_atoms_A": [0.0, 0.04, 0.07, 0.12, 0.17, 0.22], "energy_meV_per_cell": [0.0, 1.9, 7.1, 11.8, 7.6, 4.9], "polar_shift_A": [0.11, 0.1, 0.08, 0.05, 0.02, 0.0], "bonds_at_the_top_A": ["Nb: 1 O at 1.84, 1 O at 2.04, 2 Cl at 2.45, 2 I at 2.88", "Nb: 1 O at 1.93, 1 O at 1.95, 2 Cl at 2.45, 2 I at 2.88"], "largest_force_left_at_the_top_eV_per_A": 0.009}}, "other_forms_in_larger_cells": {"search": "The learned potential PET-MAD relaxed 96 shaken starts in cells of 1×1, 2×1 and 1×2, on the polar form's lattice. r²SCAN+rVV10 then roughly relaxed its lowest other forms, which can lead back to one that is listed above.", "r²SCAN+rVV10": [{"cell": "1×2", "energy_over_the_polar_form_meV_per_cell": 2.0, "space_group_within_0.1_A": "Pm", "size_of_its_step_V": 0.0, "thickness_A": 3.92}, {"cell": "1×1", "energy_over_the_polar_form_meV_per_cell": 5.0, "space_group_within_0.1_A": "P2/m", "size_of_its_step_V": 0.0, "thickness_A": 3.92}]}, "r²SCAN+rVV10_structure_relaxed_from_a_polar_start": {"cell_A": [[3.8757, 0.0, 0.0], [0.0, 7.177, 0.0], [0.0, 0.0, 18.0]], "fractional_positions": {"Nb": "0.0363 0.7956 0.5000; 0.0363 0.2044 0.5000", "O": "0.5089 0.7886 0.5000; 0.5089 0.2114 0.5000", "Cl": "0.0048 0.0000 0.6088; 0.0048 0.0000 0.3912", "I": "0.0008 0.5000 0.6081; 0.0008 0.5000 0.3919"}}, "run_times": ["r²SCAN+rVV10 relaxation in VASP, 10 runs (8 to 16 atoms): 513 to 5,963 s each on 16 vCPUs (AMD EPYC, Intel Xeon).", "r²SCAN+rVV10 single point and bands in VASP (8 atoms): 341 s on 32 vCPUs (AMD EPYC).", "r²SCAN+rVV10 relaxation in VASP, 5 runs (8 to 16 atoms): 872 to 1,795 s each on 32 vCPUs (AMD EPYC, Intel Xeon).", "r²SCAN+rVV10 elastic band in VASP, 4 runs (8 atoms): 2,124 to 5,042 s each on 32 vCPUs (AMD EPYC).", "r²SCAN+rVV10 Berry phases in VASP (8 atoms): 1,294 s on 32 vCPUs (AMD EPYC).", "r²SCAN relaxation in VASP, 7 runs (8 to 16 atoms): 487 to 2,698 s each on 16 vCPUs (AMD EPYC, Intel Xeon).", "r²SCAN single point and bands in VASP (8 atoms): 423 s on 32 vCPUs (AMD EPYC).", "r²SCAN relaxation in VASP, 4 runs (8 atoms): 637 to 1,250 s each on 32 vCPUs (AMD EPYC, Intel Xeon).", "r²SCAN elastic band in VASP, 3 runs (8 atoms): 1,833 to 3,174 s each on 32 vCPUs (AMD EPYC, Intel Xeon).", "r²SCAN Berry phases in VASP (8 atoms): 1,261 s on 32 vCPUs (AMD EPYC).", "PBEsol relaxation in VASP, 10 runs (8 to 16 atoms): 188 to 1,886 s each on 16 vCPUs (AMD EPYC).", "PBEsol single point and bands in VASP (8 atoms): 451 s on 16 vCPUs (AMD EPYC).", "PBEsol single point and bands with spin–orbit coupling in VASP (8 atoms): 2,000 s on 32 vCPUs (AMD EPYC).", "PBEsol elastic band in VASP, 4 runs (8 atoms): 1,602 to 1,878 s each on 32 vCPUs (AMD EPYC).", "PBEsol Berry phases in VASP (8 atoms): 848 s on 32 vCPUs (AMD EPYC).", "LDA relaxation in VASP, 7 runs (8 atoms): 122 to 1,268 s each on 16 vCPUs (AMD EPYC).", "LDA single point and bands in VASP (8 atoms): 380 s on 16 vCPUs (AMD EPYC).", "HSE06 single point in VASP, 4 runs (8 atoms): 754 to 1,894 s each on 32 vCPUs (AMD EPYC, Intel Xeon).", "r²SCAN+rVV10 single points with spin in VASP (8 atoms): 827 s on 32 vCPUs (AMD EPYC).", "r²SCAN+rVV10 single points with spin in VASP (8 atoms): 1,222 s on 16 vCPUs (AMD EPYC).", "HSE06 Berry phases in VASP (8 atoms): 2,621 s on 16 vCPUs (AMD EPYC).", "a search for other forms with the learned potential PET-MAD (16 atoms): 57 s on 16 vCPUs (Intel Xeon).", "r²SCAN+rVV10 single points in VASP, 2 runs (8 to 16 atoms): 723 to 1,009 s each on 16 vCPUs (AMD EPYC)."]}